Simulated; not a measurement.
{"formula": "Ag2ZnSiO4", "space_group": "I-4", "property": "Pockels effect", "method": {"name": "r²SCAN perturbation theory for χ⁽²⁾, the Raman tensors, the Born charges and the vibrations at Γ, in a clamped cell at 0 K and at low optical frequency", "program": "The DFT code, with our own scripts for combining those by Veithen, Gonze and Ghosez's formula", "known_error": "In our tests on three crystals whose gaps in r²SCAN are under 1.5 eV, CdSe's r was 0.9 times the measured one, GaAs's 1.4 times, and CuCl's had the wrong sign."}, "notes": ["r is in Voigt's notation, with x, y and z along a, b and c. Symmetry gives the entries that aren't listed, and all change sign in the inverted crystal.", "Each largest value is over all polarisations of the light and directions of the field. The field's sense, which isn't given, is the one that makes r positive, and its parts' signs follow that.", "A field E changes the refractive index n by −n³rE/2.", "r²SCAN can make the gap of an oxide of Zn far too narrow and the electrons' response too large, as in our tests it made ZnO's d₃₃ three times what Zu et al. (arXiv:2304.14532) measured.", "The remaining notes are on the crystal's structure and ground state.", "r²SCAN puts Cu's and Ag's filled d levels too high, so such a compound's gap is typically 0.8 to 1.5 eV too narrow, and can close."], "values": {"largest_r_pm_per_V": 6.13, "largest_n3r_pm_per_V": 51.6, "largest_n3r_over_the_permittivity_along_the_field_pm_per_V": 4.44, "of_the_largest_r": {"light_polarised": "at θ = 90° from z and φ = −43° from x", "field": "along c", "electrons_part_pm_per_V": 3.88, "ions_part_pm_per_V": 2.24, "clamped_permittivity_along_the_field": 13.0, "vibrations_that_give_most": [{"frequency_cm-1": 75, "part_pm_per_V": 1.12, "kinetic_energy": "54% on Ag, 26% on Zn and 14% on O"}, {"frequency_cm-1": 47, "part_pm_per_V": 0.89, "kinetic_energy": "86% on Ag"}]}, "of_the_largest_n3r_over_the_permittivity": {"light_polarised": "at θ = 58° from z and φ = −43° from x", "field": "at θ = 59° from z and φ = −52° from x", "refractive_index": 2.023, "r_pm_per_V": 5.45, "electrons_part_pm_per_V": 4.57, "ions_part_pm_per_V": 0.88, "clamped_permittivity_along_the_field": 10.2, "vibrations_that_give_most": [{"frequency_cm-1": 75, "part_pm_per_V": 0.42, "kinetic_energy": "54% on Ag, 26% on Zn and 14% on O"}, {"frequency_cm-1": 47, "part_pm_per_V": 0.34, "kinetic_energy": "86% on Ag"}]}, "r_pm_per_V": {"r63": 6.11, "r41": 4.1, "r13": -0.5, "r51": 0.31}, "electrons_parts_pm_per_V": {"r63": 3.9, "r41": 4.07, "r13": 0.07, "r51": 0.07}, "ions_parts_pm_per_V": {"r63": 2.2, "r41": 0.03, "r13": -0.57, "r51": 0.24}, "refractive_indices_for_light_polarised": {"across c": 2.035, "along c": 1.993}}, "structure": {"cell": {"a": 4.996, "c": 8.272}, "sites": [["Ag", "2a", 0, 0, 0], ["Ag", "2c", 0, 0.5, 0.25], ["Zn", "2b", 0, 0, 0.5], ["Si", "2d", 0, 0.5, 0.75], ["O", "8g", 0.1519, 0.2773, 0.6376]], "relaxed_in": "r²SCAN", "starting_structure": "a calculated one from the Alexandria database"}, "ground_state": {"method": "r²SCAN", "program": "dft", "energy_above_hull_meV_per_atom": 14, "magnetic_order": "none"}, "notes_on_the_results": {"notes": ["The electrons' response keeps r²SCAN's own gap, which is about 0.9 eV on its k-mesh, though a mesh can miss the band edges. The cell is clamped, as above its acoustic resonances, so the part that a piezoelectric strain adds is left out.", "The product n³r is largest for about the same light and field as r."]}, "run_times": {"this_property": ["r²SCAN DFPT Raman tensors and χ⁽²⁾ with their ground state (8 atoms, 5×5×5 k-mesh, 7×7×7 k-mesh for the density and further k-points of its own for the field's response): 1.9 min on 16 vCPUs (AMD EPYC).", "r²SCAN DFPT Γ-point phonons, permittivity and Born charges with their ground state (8 atoms, 245 k-points, further k-points of its own for the field's response): 46 s on 16 vCPUs (AMD EPYC).", "Together these used 42 vCPU-minutes."]}}